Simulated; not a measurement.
{"formula": "B2AsP", "space_group": "P-4m2", "property": "electric field gradients and quadrupole couplings", "method": {"name": "r²SCAN", "program": "dft", "known_error": "In our tests on 74 crystals, 83 quadrupole couplings of various elements lay typically 10% from the measured ones, and within 25% four times in five, though small ones can be far off."}, "notes": ["The gradients are for atoms at rest. Vzz is the tensor's principal value of largest size. A coupling is the size of eQVzz/h, for the isotope's tabulated quadrupole moment Q (Stone, IAEA, INDC(NDS)-0833, 2021).", "The remaining notes are on the crystal's structure and ground state.", "The gap in r²SCAN is typically 20 to 30% too narrow, by our tests."], "structure": {"cell": {"a": 3.293, "c": 4.661}, "sites": [["B", "2g", 0, 0.5, 0.2624], ["As", "1a", 0, 0, 0], ["P", "1c", 0.5, 0.5, 0.5]], "relaxed_in": "r²SCAN", "starting_structure": "a calculated one from the Alexandria database"}, "values": {"sites": {"B": {"Vzz_1e21_V_per_m2": -0.093, "asymmetry": 0.68, "isotope": "11B", "quadrupole_coupling_size_MHz": 0.091, "highest_NQR_line_MHz": 0.049}, "As": {"Vzz_1e21_V_per_m2": 0.24, "asymmetry": 0.0, "Vzz_axis": "along c", "isotope": "75As", "quadrupole_coupling_size_MHz": 1.8, "highest_NQR_line_MHz": 0.902}, "P": {"Vzz_1e21_V_per_m2": -0.03, "asymmetry": 0.0}}}, "ground_state": {"method": "r²SCAN", "program": "dft", "energy_above_hull_meV_per_atom": 29, "magnetic_order": "none"}, "notes_on_the_results": {"notes": ["By Löwdin's projections, As's p orbital along the axis of Vzz holds 1.04 electrons, and the two across it 1.04 each on average. These counts move charge from anions to cations, so they compare only between sites with like neighbours, and to about 0.03 electron. In our tests an imbalance of under 0.2 electron followed the gradient poorly."]}, "run_times": {"this_property": ["r²SCAN single point with electric field gradients (4 atoms, 720 k-points): 8 s on 4 vCPUs (Intel Xeon).", "r²SCAN single point (4 atoms, 720 k-points): 5 s on 4 vCPUs (AMD EPYC).", "Together these used 52 vCPU-seconds."]}}